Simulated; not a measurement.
{"formula": "K2BiHgO4", "space_group": "C2", "property": "magnetic ground state among collinear orders", "method": {"name": "r²SCAN", "program": "dft", "known_error": "On insulators without a U in our tests, it told rightly whether a magnet has a net moment or is an antiferromagnet in 124 of 135, missed measured ordered moments by 0.4 μB on average, and gave an order to 9 of 22 that really have none. Its competing phases and elements may have used any of our builds. Put on one zero, their energies agreed within 0.13 meV per atom in nine of ten, but about one magnetic run in fifty ended in another state."}, "notes": ["The moments are spins alone, and a site's is that within a sphere whose radius is about 0.4 of its atom's shortest bond.", "A label such as O2 counts that element's sites, in the structure's order.", "The values with spin–orbit coupling rest on a further run, with no atom moved and the spins started along c. All the others leave it out.", "Where the moments lie on non-metals, the gap in r²SCAN can be far narrower than a hybrid functional's."], "caution": "Some of these results are doubtful; see the notes after them.", "values": {"magnetic_order": "antiferromagnetic", "kind_of_order_is_decided_in_this_method": true, "net_moment_μB_per_formula_unit": 0.0, "site_moments_μB": {"Bi": [0.05, -0.05], "O2": [0.34, -0.34]}, "with_spin_orbit": {"sizes_of_spin_moments_μB": {"O": {"from": 0.02, "to": 0.35}}}, "without_it_on_the_same_k_points": {"sizes_of_spin_moments_μB": {"O": {"from": 0.02, "to": 0.34}}}, "list_of_orders": [{"order": "the ground state's order (spins opposed in none of the O2–O2 pairs at 3.58 Å and all at 3.91 Å)", "energy_meV_per_magnetic_atom": -8.4}, {"order": "spins opposed in all of the O2–O2 pairs at 3.58 Å and none at 3.91 Å", "energy_meV_per_magnetic_atom": -7.7}, {"order": "spins opposed in none of the O2–O2 pairs at 3.58 Å and half at 3.91 Å", "energy_meV_per_magnetic_atom": -5.6}, {"order": "spins opposed in all of the O2–O2 pairs at 3.58 Å and half at 3.91 Å", "energy_meV_per_magnetic_atom": -5.5}, {"order": "parallel spins", "energy_meV_per_magnetic_atom": 0}]}, "structure": {"cell": {"a": 7.81, "b": 7.695, "c": 6.039, "beta": 127.71}, "sites": [["K", "2a", 0, 0, 0], ["K", "2b", 0, 0.756, 0.5], ["Bi", "2a", 0, 0.4837, 0], ["Hg", "2b", 0, 0.2597, 0.5], ["O", "4c", 0.1696, 0.3008, 0.9388], ["O", "4c", 0.244, 0.5315, 0.4358]], "relaxed_in": "r²SCAN", "starting_structure": "a calculated one from the Alexandria database"}, "ground_state": {"method": "r²SCAN", "program": "dft", "energy_above_hull_meV_per_atom": 85}, "notes_on_the_results": {"notes": ["By their coarse meshes of k-points, the list's energies can be several meV off.", "Spins are parallel out to 3.58 Å, and opposed in all of the O2–O2 pairs at 3.91 Å and in none at 4.21 Å. The spins form alternating (010) layers, 3.8 Å apart.", "This is the lowest state found from 12 collinear starts. The list's distances and energies, per magnetic atom, are from rougher runs with fewer k-points, on the structure relaxed from parallel spins. With the full k-points, and relaxed only where that promised a gain, this state lies 8.4 meV per magnetic atom below parallel spins. Relaxing this order promised next to no gain, so its structure is the one to which the parallel start relaxed. The list leaves out further states, from −0.8 up. The atoms that count as magnetic here are half of the O."]}}